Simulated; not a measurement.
{"formula": "BaTe2F10", "space_group": "C2/c", "property": "point defect", "of": {"defect": "interstitial Ba"}, "method": {"name": "r²SCAN+rVV10 supercell at one k-point, searched from several starting structures in PBEsol, corrected for its size, and set against HSE06's band edges", "program": "VASP 6.6.1, with our DFT code for the band edges and the permittivity, and pydefect 0.10.1 for the correction"}, "notes": ["Charges from +2 to −2 were calculated, in a supercell of 78 atoms whose images lie 10.0 Å apart. There, at one mean-value k-point, away from Γ, VASP relaxed eleven defect structures with PBEsol, and then, with r²SCAN+rVV10, the best at each charge that the defect held. A relaxation stops, often at its first step in the second functional, once it is predicted to gain under 4 meV more in the first or 8 meV in the second, and that gain is counted. One that runs out of steps may have up to 50 meV left. The size correction (after Kumagai and Oba) uses a static permittivity of 6.4 to 10.0 by axis.", "Only its likeliest places were calculated, so a lower one may have been missed. Only the nearest neighbours are listed, so longer bonds may be left out.", "The remaining notes are on the crystal's structure and ground state.", "The gap of a halide in r²SCAN+rVV10 is typically 25 to 35% too narrow, by our tests."], "caution": "Some of these results are doubtful; see the notes after them.", "structure": {"cell": {"a": 17.112, "b": 4.816, "c": 9.992, "beta": 111.54}, "sites": [["Ba", "4e", 0, 0.04, 0.25], ["Te", "8f", 0.1606, 0.452, 0.5642], ["F", "8f", 0.061, 0.2538, 0.555], ["F", "8f", 0.0737, 0.4389, 0.8695], ["F", "8f", 0.1094, 0.2747, 0.1522], ["F", "8f", 0.1676, 0.0968, 0.4625], ["F", "8f", 0.2024, 0.2612, 0.7485]], "relaxed_in": "r²SCAN+rVV10", "starting_structure": "a calculated one from the Materials Project"}, "values": {"stable_charges": null, "transition_levels": null, "formation_energy_with_fermi_level_at_valence_band_top_eV": null, "formation_energy_with_fermi_level_in_mid_gap_eV": null}, "ground_state": {"method": "r²SCAN+rVV10", "program": "our DFT code", "energy_above_hull_meV_per_atom": 0, "magnetic_order": "none"}, "notes_on_the_results": {"notes": ["The band edges are HSE06's, by our DFT code, 6.6 eV apart. Aligned by the mean electrostatic potential, HSE06's valence-band top lies 0.64 eV below r²SCAN+rVV10's, and its conduction-band bottom 0.41 eV above r²SCAN+rVV10's, whose gap is 5.51 eV with the supercell's settings. These values leave out spin–orbit coupling, which narrows the ground state's gap by 0.10 eV. Unless it is said below, a deep level stays put while those edges move, so its depth changes by that edge's shift.", "The defect's levels aren't settled, since at a charge of +2 a run didn't finish or didn't settle, and at a charge of −2 the whole cell rearranged. Started from the same rearrangement, the perfect supercell gains nothing that matters in PBEsol, so the rearrangement is the defect's own, and reaches too far for this cell.", "The study goes on without counting those runs of the defect, so none of the numbers below is settled. That leaves no calculated state at a charge of −2, though one there may be stable. It may lie far lower, so any formation energy below may be far too high, and any charge beyond those that were calculated is a guess. As the Fermi level rises through the gap, the defect's charge goes from +2 to +1, then 0, then −1. (+2/+1) lies 2.82 eV above the valence-band top and 3.73 eV below the conduction-band bottom. (+1/0) lies 3.42 eV above the valence-band top and 3.14 eV below the conduction-band bottom. (0/−1) lies 4.76 eV above the valence-band top and 1.80 eV below the conduction-band bottom.", "At a charge of +2, it has 8 F at 2.49 to 3.02 Å, and 2 F atoms have moved 1.0 to 1.3 Å away from it. At a charge of +1, with one unpaired electron and 62% of the atoms' spin on one Te, it has 8 F at 2.41 to 2.92 Å, and one Te atom has moved 1.7 Å away from it. At a charge of 0, it has 5 F at 2.43 to 2.64 Å, and one Te atom has moved 1.5 Å away from it. At a charge of −1, with one unpaired electron and 64% of the atoms' spin on one Te, it has 8 F at 2.52 to 2.88 Å, and one Te atom has moved 1.4 Å away from it.", "Formation energy, not settled: 4.55 eV with the Fermi level in mid-gap (−1.55 eV at the valence-band top and 2.89 eV at the conduction-band bottom), under the conditions of growth that favour the defect most, with a chemical potential, counted from the element at 0 K, of −6.84 eV for Ba, in equilibrium with elemental Te and solid BaTeF₆ (structure by analogy). Under the conditions that favour it least, it costs 2.62 eV more. Where the energy is below zero, the defect would form until it had moved the Fermi level.", "At a charge of 0 the defect can capture a hole from the valence-band top, which frees 3.42 eV. Its luminescence isn't settled, since its levels aren't, so these numbers are only for information. The atoms then move, by 8.5 amu^½ Å in mass-weighted distance, and give 1.41 eV to phonons, so the emission peaks at 2.00 eV. Of that relaxation, 0.44 eV is the correction for the cell's size, mostly for the ions' polarisation beyond it. The motion and its forces are only those within the cell. By the forces that set off that motion, the phonons' mean energy is 39 meV, and so the Huang–Rhys factor is 36. That makes the band 0.55 eV wide at half its height in the cold, and 0.69 eV at 300 K. The two states' parabolas cross 0.71 eV up, which is the classical barrier to capture without light. Any error in HSE06's gap passes into these energies.", "At a charge of +2, 0 and −2 at least one starting structure didn't settle, or rearranged the whole cell, and is left out. At a charge of −1 the defect has more electrons than its kind usually holds. The extra electrons may be trapped on the host's atoms beside it, and no run shows whether they would be lower if trapped far away.", "These further numbers aren't settled. A state at a charge of −2 isn't counted, since the whole cell rearranged. If it is counted, then by r²SCAN+rVV10's own states, at +2, +1, 0, −1 and −2, (0/−2) lies 2.30 eV below the conduction-band bottom."], "on_the_method": {"known_error": "This sort of defect wasn't checked systematically, but donors' levels deeper than 0.1 eV were 0.4 eV from measured ones on average, and anion vacancies' 0.6 eV; formation energies were 0.5 eV off for Schottky and Frenkel pairs, nearly all in halides, and a like calculation of neutral oxygen vacancies was 0.8 eV off."}}, "run_times": {"this_property": ["Our DFT code, r²SCAN single point (26 atoms, 30 k-points): 13 s on 4 vCPUs (AMD EPYC).", "Our DFT code, r²SCAN single point (26 atoms, 108 k-points): 18 s on 16 vCPUs (AMD EPYC).", "Our DFT code, r²SCAN single point with band energies, 3 runs (26 atoms, 30 k-points): from 12 s (bands at 33 k-points) to 14 s (bands at 67 k-points) on 16 vCPUs (AMD EPYC), summing to 39 s.", "Our DFT code, HSE06 single point with band energies (26 atoms, 16 k-points, bands at 4 k-points): 2.2 min on 16 vCPUs (AMD EPYC).", "Our DFT code, r²SCAN single point with band energies (26 atoms, 60 k-points, bands at 4 k-points): 23 s on 4 vCPUs (Intel Xeon 6975P-C).", "Our DFT code, r²SCAN DFPT Γ-point phonons, permittivity and Born charges with their ground state (26 atoms, 30 k-points, further k-points of its own for the field's response): 77 s on 16 vCPUs (AMD EPYC).", "pydefect, finite-size charge corrections, 15 runs: 2 to 3 s each on 4 vCPUs, summing to 38 s.", "Its runs, timed or not, include those on the perfect crystal, and any on an element, but not those behind its hull of competing phases."]}}